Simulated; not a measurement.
{"formula": "Zr5GeBi2", "space_group": "Pbam", "property": "electric field gradients and quadrupole couplings", "method": {"name": "r²SCAN", "program": "dft", "known_error": "In our tests on 74 crystals, 83 quadrupole couplings of various elements lay typically 10% from the measured ones, and within 25% four times in five, though small ones can be far off."}, "notes": ["The gradients are for atoms at rest. Vzz is the tensor's principal value of largest size. A coupling is the size of eQVzz/h, for the isotope's tabulated quadrupole moment Q (Stone, IAEA, INDC(NDS)-0833, 2021, and for Bi arXiv:2503.19488). A site's number counts its element's sites in the structure's order. The gradients are calculated with harder PAW data than usual, which can change the gradients at elements other than Bi by about a tenth.", "Spin–orbit coupling is left out, which can move the gradients at and beside Bi. In our tests it moved some heavy elements' by next to nothing, and Bi's in Bi₂Se₃ by over half."], "caution": "Some of these results are doubtful; see the notes after them.", "values": {"sites": {"Zr1": {"Vzz_1e21_V_per_m2": -5.79, "asymmetry": 0.39, "isotope": "91Zr", "quadrupole_coupling_size_MHz": 24.6, "highest_NQR_line_MHz": 7.19}, "Zr2": {"Vzz_1e21_V_per_m2": -8.62, "asymmetry": 0.18, "isotope": "91Zr", "quadrupole_coupling_size_MHz": 36.7, "highest_NQR_line_MHz": 10.9}, "Zr3": {"Vzz_1e21_V_per_m2": 6.65, "asymmetry": 0.07, "isotope": "91Zr", "quadrupole_coupling_size_MHz": 28.3, "highest_NQR_line_MHz": 8.49}, "Ge": {"Vzz_1e21_V_per_m2": 9.16, "asymmetry": 0.29, "isotope": "73Ge", "quadrupole_coupling_size_MHz": 43.4, "highest_NQR_line_MHz": 7.18}, "Bi": {"Vzz_1e21_V_per_m2": -11.4, "asymmetry": 0.26, "Vzz_axis": "along c", "isotope": "209Bi", "quadrupole_coupling_size_MHz": 116, "highest_NQR_line_MHz": 19.2}}}, "structure": {"cell": {"a": 7.565, "b": 11.639, "c": 4.179}, "sites": [["Zr", "2a", 0, 0, 0], ["Zr", "4g", 0.133, 0.2937, 0], ["Zr", "4h", 0.2052, 0.571, 0.5], ["Ge", "2c", 0, 0.5, 0], ["Bi", "4h", 0.0874, 0.8239, 0.5]], "relaxed_in": "r²SCAN", "starting_structure": "a calculated one from the Alexandria database"}, "ground_state": {"method": "r²SCAN", "program": "dft", "energy_above_hull_meV_per_atom": 89, "magnetic_order": "none"}, "notes_on_the_results": {"notes": ["By Löwdin's projections, Bi's p orbital along the axis of Vzz holds 1.25 electrons, and the two across it 1.24 each on average. These counts move charge from anions to cations, so they compare only between sites with like neighbours, and to about 0.03 electron. In our tests an imbalance of under 0.2 electron followed the gradient poorly.", "At Zr1, Zr2, Zr3 and Ge, a coarser mesh of k-points may change the gradient by up to a quarter, or by 0.04 × 10²¹ V/m² where it is small."]}, "run_times": {"this_property": ["r²SCAN single point with electric field gradients, 2 runs (16 atoms, 800 eV cutoff): 77 s (240 k-points) and 95 s (528 k-points) on 16 vCPUs (Intel Xeon).", "r²SCAN single point (16 atoms, 240 k-points): 12 s on 16 vCPUs (AMD EPYC).", "Together these used 49 vCPU-minutes."]}}